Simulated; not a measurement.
{"formula": "Mg5Ge3", "space_group": "I4/mcm", "property": "relaxed structure and formation energy", "method": {"name": "r²SCAN", "program": "dft", "known_error": "On alloys and other crystals with few anions or none in our tests, it missed measured formation enthalpies by 0.05 eV per atom and volumes by 1.5% on average. Its competing phases and elements may have used any of our builds. Put on one zero, their energies agreed within 0.13 meV per atom in nine of ten, but about one magnetic run in fifty ended in another state."}, "notes": ["A learned potential took the relaxation's first steps, and DFT finished it. No distortion of lower symmetry was looked for, except any that an order of spins or orbitals brings, so the crystal may be unstable against one.", "The hull is built from a list of measured and predicted phases of these elements, in the same method. Most of those were relaxed by a learned potential and then loosely by DFT, which in a few left the potential's cell as it was.", "The states at the Fermi level are averaged over about 0.1 eV.", "A label such as Mg1 counts that element's sites, in the structure's order.", "The formation energy is relative to hcp Mg and diamond Ge."], "values": {"formation_energy_eV_per_atom": -0.183, "energy_above_hull_meV_per_atom": 147, "cohesive_energy_eV_per_atom": 2.71, "band_gap_eV": 0.0, "states_at_fermi_level_per_eV_per_atom": 0.33, "unenhanced_sommerfeld_coefficient_mJ_per_K2_per_mol_of_atoms": 0.78, "density_g_per_cm3": 3.54, "volume_Å3_per_atom": 19.92, "magnetic_order": "none", "dimensions_of_bonding": 3, "is_polar": false, "nearest_neighbours_Å": {"Ge–Ge": 2.48, "Mg–Ge": 2.68}, "neighbours": {"Mg1": "6 Ge (4 at 2.68 and 2 at 3.42 Å) and 8 Mg at 3.23 Å", "Mg2": "5 Ge (1 at 2.78, 2 at 2.88 and 2 at 2.91 Å) and 4 Mg (1 at 3.15, 2 at 3.23 and 1 at 3.36 Å)", "Ge1": "10 Mg (8 at 2.88 and 2 at 3.42 Å)", "Ge2": "1 Ge at 2.48 Å and 8 Mg (2 at 2.68, 2 at 2.78 and 4 at 2.91 Å)"}, "lowest_mixture_of_other_formulas": [{"formula": "Mg2Ge", "space_group": "Fm-3m", "share_of_atoms": 0.938, "formation_energy_eV_per_atom": -0.351, "structure_is_from": "the Materials Project"}, {"formula": "Ge", "share_of_atoms": 0.062}], "energy_above_that_mixture_meV_per_atom": 147}, "structure": {"cell": {"a": 6.828, "c": 13.673}, "sites": [["Mg", "4c", 0, 0, 0], ["Mg", "16l", 0.1739, 0.6739, 0.148], ["Ge", "4a", 0, 0, 0.25], ["Ge", "8h", 0.3715, 0.8715, 0]], "relaxed_in": "r²SCAN", "before_relaxation": {"source": "a guess, made by putting other elements into another crystal's structure, and relaxing or resizing it with learned potentials", "space_group": "I4/mcm", "cell": {"a": 6.856, "c": 13.414}, "sites": [["Mg", "4c", 0, 0, 0], ["Mg", "16l", 0.1713, 0.6713, 0.1483], ["Ge", "4a", 0, 0, 0.25], ["Ge", "8h", 0.3718, 0.8718, 0]]}}, "notes_on_the_results": {"notes": ["Another structure of this formula, one built by analogy in space group P4/ncc, lies 1 meV per atom below the crystal, which counts as a tie, and has nearly the same volume.", "The relaxed crystal is itself among the listed phases, one built by analogy with a form of Ca₅Ge₃.", "No moments survive from a start with parallel spins."]}, "run_times": {"relaxation_and_ground_state": ["The learned potential PET-MAD, first guess at the structure, which DFT may not use (16 atoms): 10 s on 4 vCPUs (Intel Xeon).", "r²SCAN single point, 4 runs (16 atoms): from 13 s (5×5×5 k-mesh, light settings) to 26 s (288 k-points) on 4 vCPUs (AMD EPYC), summing to 82 s.", "r²SCAN relaxation (16 atoms, 147 k-points, 6 steps): 9 s on 16 vCPUs (AMD EPYC).", "r²SCAN single point with band energies (16 atoms, 147 k-points, bands at 90 k-points): 10 s on 16 vCPUs (AMD EPYC).", "Together these used 11 vCPU-minutes."]}}